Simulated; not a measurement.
{"series": "The resistance that guests add to the Σ7 (321)[-111] symmetric tilt boundary of NiAl (CsCl type)", "what_changes": "the guest", "about": "These values are gathered from the members' own records, and the series may have further members that aren't given here. A pair of members is compared in the methods that have both. The methods disagree on it if two put it in opposite orders, each by more than any stated margin, and it's otherwise too close to tell if one is within that margin. Signs are counted likewise. A percentage is null where the mean size is within the margin. Agreement between methods doesn't show that they're right.", "quantities": [{"quantity": "the added specific resistance at 1.09 guests per nm², in fΩ m²", "methods_and_checks": [{"for": ["Al in place of Ni", "B as an interstitial", "C as an interstitial", "Cl in place of Al", "Cl in place of Ni", "Cu in place of Al", "Cu in place of Ni", "F as an interstitial", "H as an interstitial", "N as an interstitial", "Ni in place of Al", "O as an interstitial", "P in place of Al", "P in place of Ni", "Ru in place of Al", "Ru in place of Ni", "S in place of Al", "S in place of Ni", "Si in place of Al", "Si in place of Ni", "Ti in place of Al", "Ti in place of Ni", "W in place of Al"], "about": "Landauer transmission from plane-wave DFT, in r²SCAN, PBEsol and LAK (the meta-GGA of Lebeda, Aschebrock and Kümmel), across one flat, ordered boundary that r²SCAN relaxed from potentials' proposals. The resistance leaves out the perfect crystals' ballistic one. We found no usable measurement of what a known amount of an impurity adds to a boundary's resistance. On elemental metals' clean boundaries this method missed its lab check, as in earlier studies, since real polycrystals resisted up to several times as much. The guests are an ordered array, relaxed from the lowest site that a dilute search found."}, {"for": ["Co in place of Al", "Co in place of Ni", "Mn in place of Al", "Mn in place of Ni"], "about": "The resistance leaves out the perfect crystals' ballistic one. We found no usable measurement of what a known amount of an impurity adds to a boundary's resistance. On elemental metals' clean boundaries this method missed its lab check, as in earlier studies, since real polycrystals resisted up to several times as much. The guests are an ordered array, relaxed from the lowest site that a dilute search found."}], "members": [{"member": "Al in place of Ni", "note": "The clean boundary has 0.739 fΩ m² in r²SCAN. In r²SCAN and PBEsol and LAK this cell or the clean one lacks the second, refined self-consistent run, so their difference is less sure.", "r²SCAN": 0.043, "PBEsol": 0.039, "LAK": 0.044}, {"member": "B as an interstitial", "note": "The clean boundary has 0.739 fΩ m² in r²SCAN. In r²SCAN and PBEsol and LAK this cell or the clean one lacks the second, refined self-consistent run, so their difference is less sure.", "r²SCAN": 0.053, "PBEsol": 0.051, "LAK": 0.053}, {"member": "C as an interstitial", "note": "The clean boundary has 0.739 fΩ m² in r²SCAN. In r²SCAN and PBEsol and LAK this cell or the clean one lacks the second, refined self-consistent run, so their difference is less sure.", "r²SCAN": 0.147, "PBEsol": 0.141, "LAK": 0.151}, {"member": "Cl in place of Al", "note": "The clean boundary has 0.739 fΩ m² in r²SCAN. In r²SCAN and PBEsol and LAK this cell or the clean one lacks the second, refined self-consistent run, so their difference is less sure.", "r²SCAN": 0.136, "PBEsol": 0.135, "LAK": 0.133}, {"member": "Cl in place of Ni", "note": "The clean boundary has 0.739 fΩ m² in r²SCAN. In r²SCAN and PBEsol and LAK this cell or the clean one lacks the second, refined self-consistent run, so their difference is less sure.", "r²SCAN": 0.031, "PBEsol": 0.031, "LAK": 0.017}, {"member": "Co in place of Al", "r²SCAN": 0.022, "PBEsol": 0.063, "LDA": 0.055}, {"member": "Co in place of Ni", "r²SCAN": 0.083, "PBEsol": 0.064, "LDA": 0.061}, {"member": "Cu in place of Al", "note": "The clean boundary has 0.739 fΩ m² in r²SCAN. In r²SCAN and PBEsol and LAK this cell or the clean one lacks the second, refined self-consistent run, so their difference is less sure. An atom moved by 0.3 Å in the last relaxation, so this form differs from the bicrystal's.", "r²SCAN": 0.022, "PBEsol": 0.02, "LAK": 0.027}, {"member": "Cu in place of Ni", "note": "The clean boundary has 0.739 fΩ m² in r²SCAN. In r²SCAN and PBEsol and LAK this cell or the clean one lacks the second, refined self-consistent run, so their difference is less sure.", "r²SCAN": 0.017, "PBEsol": 0.016, "LAK": 0.019}, {"member": "F as an interstitial", "note": "The clean boundary has 0.739 fΩ m² in r²SCAN. In r²SCAN and PBEsol and LAK this cell or the clean one lacks the second, refined self-consistent run, so their difference is less sure.", "r²SCAN": 0.117, "PBEsol": 0.106, "LAK": 0.126}, {"member": "H as an interstitial", "note": "The clean boundary has 0.739 fΩ m² in r²SCAN. In r²SCAN and PBEsol and LAK this cell or the clean one lacks the second, refined self-consistent run, so their difference is less sure.", "r²SCAN": -0.016, "PBEsol": -0.015, "LAK": -0.021}, {"member": "Mn in place of Al", "r²SCAN": 0.028, "PBEsol": 0.043, "LDA": 0.049}, {"member": "Mn in place of Ni", "r²SCAN": 0.06, "PBEsol": 0.08, "LDA": 0.088}, {"member": "N as an interstitial", "note": "The clean boundary has 0.739 fΩ m² in r²SCAN. In r²SCAN and PBEsol and LAK this cell or the clean one lacks the second, refined self-consistent run, so their difference is less sure.", "r²SCAN": 0.143, "PBEsol": 0.14, "LAK": 0.143}, {"member": "Ni in place of Al", "note": "The clean boundary has 0.739 fΩ m² in r²SCAN. In r²SCAN and PBEsol and LAK this cell or the clean one lacks the second, refined self-consistent run, so their difference is less sure. An atom moved by 0.3 Å in the last relaxation, so this form differs from the bicrystal's.", "r²SCAN": 0.037, "PBEsol": 0.035, "LAK": 0.041}, {"member": "O as an interstitial", "note": "The clean boundary has 0.739 fΩ m² in r²SCAN. From its start at the searched site the grains slid by 0.5 Å, and neighbours' distances changed by up to 0.5 Å. So the boundary has changed its form, and the added resistance includes that. In r²SCAN and PBEsol and LAK this cell or the clean one lacks the second, refined self-consistent run, so their difference is less sure.", "r²SCAN": -0.093, "PBEsol": -0.085, "LAK": -0.109}, {"member": "P in place of Al", "note": "The clean boundary has 0.739 fΩ m² in r²SCAN. In r²SCAN and PBEsol and LAK this cell or the clean one lacks the second, refined self-consistent run, so their difference is less sure.", "r²SCAN": 0.081, "PBEsol": 0.08, "LAK": 0.082}, {"member": "P in place of Ni", "note": "The clean boundary has 0.739 fΩ m² in r²SCAN. In r²SCAN and PBEsol and LAK this cell or the clean one lacks the second, refined self-consistent run, so their difference is less sure.", "r²SCAN": 0.219, "PBEsol": 0.199, "LAK": 0.235}, {"member": "Ru in place of Al", "note": "The clean boundary has 0.739 fΩ m² in r²SCAN. In r²SCAN and PBEsol and LAK this cell or the clean one lacks the second, refined self-consistent run, so their difference is less sure.", "r²SCAN": 0.18, "PBEsol": 0.174, "LAK": 0.188}, {"member": "Ru in place of Ni", "note": "The clean boundary has 0.739 fΩ m² in r²SCAN. In r²SCAN and PBEsol and LAK this cell or the clean one lacks the second, refined self-consistent run, so their difference is less sure.", "r²SCAN": 0.1, "PBEsol": 0.097, "LAK": 0.104}, {"member": "S in place of Al", "note": "The clean boundary has 0.739 fΩ m² in r²SCAN. In r²SCAN and PBEsol and LAK this cell or the clean one lacks the second, refined self-consistent run, so their difference is less sure.", "r²SCAN": -0.022, "PBEsol": -0.02, "LAK": -0.037}, {"member": "S in place of Ni", "note": "The clean boundary has 0.739 fΩ m² in r²SCAN. In r²SCAN and PBEsol and LAK this cell or the clean one lacks the second, refined self-consistent run, so their difference is less sure.", "r²SCAN": 0.255, "PBEsol": 0.233, "LAK": 0.272}, {"member": "Si in place of Al", "note": "The clean boundary has 0.739 fΩ m² in r²SCAN. In r²SCAN and PBEsol and LAK this cell or the clean one lacks the second, refined self-consistent run, so their difference is less sure.", "r²SCAN": 0.029, "PBEsol": 0.029, "LAK": 0.031}, {"member": "Si in place of Ni", "note": "The clean boundary has 0.739 fΩ m² in r²SCAN. In r²SCAN and PBEsol and LAK this cell or the clean one lacks the second, refined self-consistent run, so their difference is less sure.", "r²SCAN": 0.133, "PBEsol": 0.121, "LAK": 0.14}, {"member": "Ti in place of Al", "note": "The clean boundary has 0.739 fΩ m² in r²SCAN. In r²SCAN and PBEsol and LAK this cell or the clean one lacks the second, refined self-consistent run, so their difference is less sure.", "r²SCAN": 0.153, "PBEsol": 0.151, "LAK": 0.155}, {"member": "Ti in place of Ni", "note": "The clean boundary has 0.739 fΩ m² in r²SCAN. In r²SCAN and PBEsol and LAK this cell or the clean one lacks the second, refined self-consistent run, so their difference is less sure.", "r²SCAN": 0.186, "PBEsol": 0.189, "LAK": 0.184}, {"member": "W in place of Al", "note": "The clean boundary has 0.739 fΩ m² in r²SCAN. In r²SCAN and PBEsol and LAK this cell or the clean one lacks the second, refined self-consistent run, so their difference is less sure.", "r²SCAN": 0.287, "PBEsol": 0.284, "LAK": 0.287}], "agreement": {"margin": 0.022, "PBEsol against r²SCAN": {"on_each_member's_sign": {"agree": 22, "disagree": 0, "too_close_to_tell": 5}, "on_each_pair's_order": {"agree": 289, "disagree": 0, "too_close_to_tell": 62}, "mean_difference": -0.00111, "mean_absolute_difference_as_percent_of_the_mean_size": 7.8, "mean_absolute_difference_in_changes_between_members_as_percent_of_their_mean_size": 12.2}, "LAK against r²SCAN": {"on_each_member's_sign": {"agree": 18, "disagree": 0, "too_close_to_tell": 5}, "on_each_pair's_order": {"agree": 217, "disagree": 0, "too_close_to_tell": 36}, "mean_difference": 0.00117, "mean_absolute_difference_as_percent_of_the_mean_size": 5.5, "mean_absolute_difference_in_changes_between_members_as_percent_of_their_mean_size": 8.3}, "LDA against r²SCAN": {"on_each_member's_sign": {"agree": 3, "disagree": 0, "too_close_to_tell": 1}, "on_each_pair's_order": {"agree": 2, "disagree": 1, "too_close_to_tell": 3}, "mean_difference": 0.015, "mean_absolute_difference_as_percent_of_the_mean_size": 53.9, "mean_absolute_difference_in_changes_between_members_as_percent_of_their_mean_size": 80.0}}}, {"quantity": "the added specific resistance at 3.26 guests per nm², in fΩ m²", "methods_and_checks": [{"for": ["Al in place of Ni", "B as an interstitial", "C as an interstitial", "Cl in place of Al", "Cl in place of Ni", "Cu in place of Al", "Cu in place of Ni", "H as an interstitial", "N as an interstitial", "Ni in place of Al", "O as an interstitial", "P in place of Al", "P in place of Ni", "Ru in place of Al", "Ru in place of Ni", "S in place of Al", "S in place of Ni", "Si in place of Al", "Si in place of Ni", "Ti in place of Al", "Ti in place of Ni", "W in place of Al"], "about": "Landauer transmission from plane-wave DFT, in r²SCAN, PBEsol and LAK (the meta-GGA of Lebeda, Aschebrock and Kümmel), across one flat, ordered boundary that r²SCAN relaxed from potentials' proposals. The resistance leaves out the perfect crystals' ballistic one. We found no usable measurement of what a known amount of an impurity adds to a boundary's resistance. On elemental metals' clean boundaries this method missed its lab check, as in earlier studies, since real polycrystals resisted up to several times as much. The guests are an ordered array, relaxed from the lowest site that a dilute search found."}, {"for": ["Co in place of Al", "Co in place of Ni", "Mn in place of Al", "Mn in place of Ni"], "about": "The resistance leaves out the perfect crystals' ballistic one. We found no usable measurement of what a known amount of an impurity adds to a boundary's resistance. On elemental metals' clean boundaries this method missed its lab check, as in earlier studies, since real polycrystals resisted up to several times as much. The guests are an ordered array, relaxed from the lowest site that a dilute search found."}], "members": [{"member": "Al in place of Ni", "note": "The clean boundary has 0.739 fΩ m² in r²SCAN. From its start at the searched site the grains slid by 0.6 Å, and neighbours' distances changed by up to 0.9 Å. So the boundary has changed its form, and the added resistance includes that. In r²SCAN and PBEsol and LAK this cell or the clean one lacks the second, refined self-consistent run, so their difference is less sure.", "r²SCAN": -0.007, "PBEsol": -0.014, "LAK": -0.01}, {"member": "B as an interstitial", "note": "The clean boundary has 0.739 fΩ m² in r²SCAN. In r²SCAN and PBEsol and LAK this cell or the clean one lacks the second, refined self-consistent run, so their difference is less sure.", "r²SCAN": -0.072, "PBEsol": -0.062, "LAK": -0.095}, {"member": "C as an interstitial", "note": "The clean boundary has 0.739 fΩ m² in r²SCAN. In r²SCAN and PBEsol and LAK this cell or the clean one lacks the second, refined self-consistent run, so their difference is less sure.", "r²SCAN": 0.103, "PBEsol": 0.109, "LAK": 0.082}, {"member": "Cl in place of Al", "note": "The clean boundary has 0.739 fΩ m² in r²SCAN. From its start at the searched site the grains slid by 0.6 Å, and neighbours' distances changed by up to 0.5 Å. So the boundary has changed its form, and the added resistance includes that. In r²SCAN and PBEsol and LAK this cell or the clean one lacks the second, refined self-consistent run, so their difference is less sure.", "r²SCAN": 0.227, "PBEsol": 0.232, "LAK": 0.199}, {"member": "Cl in place of Ni", "note": "The clean boundary has 0.739 fΩ m² in r²SCAN. From its start at the searched site the grains slid by 0.5 Å, and neighbours' distances changed by up to 0.5 Å. So the boundary has changed its form, and the added resistance includes that. In r²SCAN and PBEsol and LAK this cell or the clean one lacks the second, refined self-consistent run, so their difference is less sure.", "r²SCAN": 0.492, "PBEsol": 0.44, "LAK": 0.506}, {"member": "Co in place of Al", "r²SCAN": 0.059, "PBEsol": 0.107, "LDA": 0.106}, {"member": "Co in place of Ni", "r²SCAN": 0.264, "PBEsol": 0.205, "LDA": 0.196}, {"member": "Cu in place of Al", "note": "The clean boundary has 0.739 fΩ m² in r²SCAN. In r²SCAN and PBEsol and LAK this cell or the clean one lacks the second, refined self-consistent run, so their difference is less sure.", "r²SCAN": 0.082, "PBEsol": 0.074, "LAK": 0.095}, {"member": "Cu in place of Ni", "note": "The clean boundary has 0.739 fΩ m² in r²SCAN. In r²SCAN and PBEsol and LAK this cell or the clean one lacks the second, refined self-consistent run, so their difference is less sure.", "r²SCAN": 0.004, "PBEsol": 0.004, "LAK": -0.001}, {"member": "H as an interstitial", "note": "The clean boundary has 0.739 fΩ m² in r²SCAN. In r²SCAN and PBEsol and LAK this cell or the clean one lacks the second, refined self-consistent run, so their difference is less sure.", "r²SCAN": -0.113, "PBEsol": -0.105, "LAK": -0.141}, {"member": "Mn in place of Al", "r²SCAN": 0.045, "PBEsol": 0.075, "LDA": 0.085}, {"member": "Mn in place of Ni", "r²SCAN": 0.059, "PBEsol": 0.109, "LDA": 0.129}, {"member": "N as an interstitial", "note": "The clean boundary has 0.739 fΩ m² in r²SCAN. In r²SCAN and PBEsol and LAK this cell or the clean one lacks the second, refined self-consistent run, so their difference is less sure.", "r²SCAN": 0.504, "PBEsol": 0.486, "LAK": 0.524}, {"member": "Ni in place of Al", "note": "The clean boundary has 0.739 fΩ m² in r²SCAN. In r²SCAN and PBEsol and LAK this cell or the clean one lacks the second, refined self-consistent run, so their difference is less sure.", "r²SCAN": 0.056, "PBEsol": 0.059, "LAK": 0.051}, {"member": "O as an interstitial", "note": "The clean boundary has 0.739 fΩ m² in r²SCAN. From its start at the searched site the grains slid by 0.9 Å, and neighbours' distances changed by up to 0.8 Å. So the boundary has changed its form, and the added resistance includes that. In r²SCAN and PBEsol and LAK this cell or the clean one lacks the second, refined self-consistent run, so their difference is less sure.", "r²SCAN": 0.205, "PBEsol": 0.192, "LAK": 0.205}, {"member": "P in place of Al", "note": "The clean boundary has 0.739 fΩ m² in r²SCAN. In r²SCAN and PBEsol and LAK this cell or the clean one lacks the second, refined self-consistent run, so their difference is less sure.", "r²SCAN": 0.148, "PBEsol": 0.149, "LAK": 0.141}, {"member": "P in place of Ni", "note": "The clean boundary has 0.739 fΩ m² in r²SCAN. From its start at the searched site the grains slid by 0.7 Å, and neighbours' distances changed by up to 0.7 Å. So the boundary has changed its form, and the added resistance includes that. In r²SCAN and PBEsol and LAK this cell or the clean one lacks the second, refined self-consistent run, so their difference is less sure.", "r²SCAN": 0.492, "PBEsol": 0.439, "LAK": 0.508}, {"member": "Ru in place of Al", "note": "The clean boundary has 0.739 fΩ m² in r²SCAN. In r²SCAN and PBEsol and LAK this cell or the clean one lacks the second, refined self-consistent run, so their difference is less sure.", "r²SCAN": 0.333, "PBEsol": 0.308, "LAK": 0.354}, {"member": "Ru in place of Ni", "note": "The clean boundary has 0.739 fΩ m² in r²SCAN. In r²SCAN and PBEsol and LAK this cell or the clean one lacks the second, refined self-consistent run, so their difference is less sure.", "r²SCAN": 0.22, "PBEsol": 0.214, "LAK": 0.222}, {"member": "S in place of Al", "note": "The clean boundary has 0.739 fΩ m² in r²SCAN. From its start at the searched site the grains slid by 0.2 Å, and neighbours' distances changed by up to 0.7 Å. So the boundary has changed its form, and the added resistance includes that. In r²SCAN and PBEsol and LAK this cell or the clean one lacks the second, refined self-consistent run, so their difference is less sure.", "r²SCAN": 0.016, "PBEsol": 0.019, "LAK": -0.013}, {"member": "S in place of Ni", "note": "The clean boundary has 0.739 fΩ m² in r²SCAN. From its start at the searched site the grains slid by 0.6 Å, and neighbours' distances changed by up to 0.9 Å. So the boundary has changed its form, and the added resistance includes that. In r²SCAN and PBEsol and LAK this cell or the clean one lacks the second, refined self-consistent run, so their difference is less sure.", "r²SCAN": 0.736, "PBEsol": 0.663, "LAK": 0.765}, {"member": "Si in place of Al", "note": "The clean boundary has 0.739 fΩ m² in r²SCAN. In r²SCAN and PBEsol and LAK this cell or the clean one lacks the second, refined self-consistent run, so their difference is less sure.", "r²SCAN": 0.073, "PBEsol": 0.072, "LAK": 0.072}, {"member": "Si in place of Ni", "note": "The clean boundary has 0.739 fΩ m² in r²SCAN. From its start at the searched site the grains slid by 0.6 Å, and neighbours' distances changed by up to 0.7 Å. So the boundary has changed its form, and the added resistance includes that. In r²SCAN and PBEsol and LAK this cell or the clean one lacks the second, refined self-consistent run, so their difference is less sure.", "r²SCAN": 0.205, "PBEsol": 0.179, "LAK": 0.208}, {"member": "Ti in place of Al", "note": "The clean boundary has 0.739 fΩ m² in r²SCAN. In r²SCAN and PBEsol and LAK this cell or the clean one lacks the second, refined self-consistent run, so their difference is less sure.", "r²SCAN": 0.337, "PBEsol": 0.325, "LAK": 0.335}, {"member": "Ti in place of Ni", "note": "The clean boundary has 0.739 fΩ m² in r²SCAN. In r²SCAN and PBEsol and LAK this cell or the clean one lacks the second, refined self-consistent run, so their difference is less sure.", "r²SCAN": 0.322, "PBEsol": 0.334, "LAK": 0.289}, {"member": "W in place of Al", "note": "The clean boundary has 0.739 fΩ m² in r²SCAN. In r²SCAN and PBEsol and LAK this cell or the clean one lacks the second, refined self-consistent run, so their difference is less sure.", "r²SCAN": 0.546, "PBEsol": 0.51, "LAK": 0.584}], "agreement": {"margin": 0.022, "PBEsol against r²SCAN": {"on_each_member's_sign": {"agree": 23, "disagree": 0, "too_close_to_tell": 3}, "on_each_pair's_order": {"agree": 290, "disagree": 3, "too_close_to_tell": 32}, "mean_difference": -0.00819, "mean_absolute_difference_as_percent_of_the_mean_size": 9.9, "mean_absolute_difference_in_changes_between_members_as_percent_of_their_mean_size": 13.7}, "LAK against r²SCAN": {"on_each_member's_sign": {"agree": 19, "disagree": 0, "too_close_to_tell": 3}, "on_each_pair's_order": {"agree": 212, "disagree": 0, "too_close_to_tell": 19}, "mean_difference": -0.00132, "mean_absolute_difference_as_percent_of_the_mean_size": 6.4, "mean_absolute_difference_in_changes_between_members_as_percent_of_their_mean_size": 8.9}, "LDA against r²SCAN": {"on_each_member's_sign": {"agree": 4, "disagree": 0}, "on_each_pair's_order": {"agree": 3, "disagree": 0, "too_close_to_tell": 3}, "mean_difference": 0.0223, "mean_absolute_difference_as_percent_of_the_mean_size": 52.7, "mean_absolute_difference_in_changes_between_members_as_percent_of_their_mean_size": 64.1}}}]}